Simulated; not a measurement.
{"formula": "Co3O4", "space_group": "Fd-3m", "property": "relaxed structure and ground state", "method": {"name": "BEEF-vdW", "program": "VASP 6.6.1", "in_general": "The crystal is relaxed with density functional theory in VASP, a plane-wave PAW code, using BEEF-vdW, a nonlocal van der Waals functional that was trained on molecules, solids and surfaces, with spin. DFT starts from a learned potential's guess (PET-MAD or PET-OMat) where that lies near the starting structure, and from the starting structure too where the guess goes far. A few collinear magnetic orders are tried wherever a moment survives, and the relaxation keeps the starting symmetry unless such an order lowers it. All this is at 0 K, for perfectly ordered crystals, without zero-point energy, spin–orbit coupling or a Hubbard U. VASP gives the energies, forces and stresses, and our own optimiser moves the atoms and the cell, with the stress corrected for the finite cutoff."}, "structure": {"origin_choice": 2, "cell": {"a": 8.163}, "sites": [["Co", "8a", 0.125, 0.125, 0.125], ["Co", "16d", 0.5, 0.5, 0.5], ["O", "32e", 0.2631, 0.2631, 0.2631]], "relaxed_in": "BEEF-vdW", "starting_structure": "a measured one from the Crystallography Open Database", "before_relaxation": {"space_group": "Fd-3m", "origin_choice": 2, "cell": {"a": 8.082}, "sites": [["Co", "8a", 0.125, 0.125, 0.125], ["Co", "16d", 0.5, 0.5, 0.5], ["O", "32e", 0.2627, 0.2627, 0.2627]]}}, "values": {"volume_Å3_per_atom": 9.71, "density_g_per_cm3": 5.88, "formation_energy_eV_per_atom": -1.027, "band_gap_eV": 0.5, "least_direct_gap_eV": 0.5, "magnetic_order": "antiferromagnetic", "net_spin_moment_μB_per_formula_unit": 0.0, "largest_atomic_spin_moment_μB": 2.23}, "measured": ["Measured at 301 K: a = 8.082 Å (Physics and Chemistry of Minerals 17, 168, 1990; COD 9005887). The relaxed volume is 3.0% larger. In the measured cell, the relaxed fractional coordinates put every atom within 0.01 Å of its measured place."], "notes_on_the_results": {"notes": ["Relaxed Co₃O₄: space group Fd-3m, 14 atoms in the primitive cell, 9.71 Å³ per atom, 5.88 g/cm³", "Neighbours: Co1 has 4 O at 1.95 Å [CoO₄ tetrahedron]. Co2 has 6 O at 1.94 Å [CoO₆ octahedron, angles 84 to 96°]. O has 4 Co (3 at 1.94 and 1 at 1.95 Å). The shortest Co–Co distance is 2.89 Å.", "Formation energy: −1.027 eV per atom, from ferromagnetic hcp Co (space group P6_3/mmc) and O₂ molecules.", "Magnetism: antiferromagnetic, with no net moment. Spins are opposed in all of the Co1–Co1 pairs at 3.53 Å. The spins form alternating (100) layers, 2.0 Å apart. The moments within atomic spheres, whose radii are about 0.4 of each atom's shortest bond and so grow with it, are Co1 ±2.23, O ±0.05 μB.", "This is the lowest state found from 11 collinear starts. On the structure relaxed from parallel spins, rougher runs with fewer k-points give the states these energies in meV per magnetic atom, by the share of Co1–Co1 pairs that are opposed: this order (all at 3.53 Å), −19.4; 3/4 at 3.53 Å, −16.6; half at 3.53 Å, −8.9; parallel, 0. With the full k-points, and relaxed only where that promised a gain, this state lies 20 meV per magnetic atom below parallel spins. Relaxing this order promised next to no gain, so its structure is the one to which the parallel start relaxed. The list leaves out further states, from +4.2 up. The atoms that count as magnetic here are 1/3 of the Co.", "Band gap (BEEF-vdW): 0.50 eV, direct, at X."]}, "run_times": {"this_calculation": ["VASP, BEEF-vdW single point, 12 runs (14 atoms): from 36 s (4×4×4 k-mesh, light settings) to 64 min (5×5×5 k-mesh, spin-polarised, light settings) on 16 vCPUs, summing to 3.9 h.", "VASP, BEEF-vdW single point, 3 runs (28 atoms, 32 k-points, spin-polarised, light settings): 2.0 to 4.5 min each on 32 vCPUs, summing to 8.8 min.", "The learned potential PET-OMat, finite-difference Hessian to precondition DFT's relaxation (14 atoms): 9 s on 4 vCPUs (AMD EPYC).", "VASP, BEEF-vdW relaxation (14 atoms, 4×4×4 k-mesh, spin-polarised, 4 steps): 5.0 min on 16 vCPUs (AMD EPYC).", "VASP, BEEF-vdW single point with band energies (14 atoms, 5×5×5 k-mesh, bands at 50 k-points, spin-polarised): 5.6 min on 16 vCPUs (Intel Xeon).", "Together these used 71 vCPU-hours."]}}